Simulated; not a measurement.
{"formula": "Y2ScGa9", "space_group": "P4/mmm", "property": "Bader charges", "method": {"name": "r²SCAN, with Bader's analysis of the density", "program": "our DFT code", "known_error": "In our tests on over 100 crystals, our DFT code's and VASP's mean charges of an element differed by 0.01 e in the median, and by about 0.3 e at most, in perchlorates, where our DFT code's match a calculation with all the electrons."}, "notes": ["Sites are numbered by element in the order of the structure's list, and are given only where an element's atoms differ by 0.05 e or more.", "A Bader charge is not an oxidation state: in a salt it's usually smaller, and in an alloy it also counts how the atoms share the space.", "Our own script averages the atoms' charges, and gives any maximum of the density on a bond between two like atoms of a non-metal or metalloid to those atoms.", "Electrons between the atoms, as in an electride, count as an atom's unless the density has a maximum there."], "structure": {"cell": {"a": 4.193, "c": 12.579}, "sites": [["Y", "2g", 0, 0, 0.3284], ["Sc", "1a", 0, 0, 0], ["Ga", "1c", 0.5, 0.5, 0], ["Ga", "2e", 0, 0.5, 0.5], ["Ga", "2h", 0.5, 0.5, 0.3338], ["Ga", "4i", 0, 0.5, 0.1579]], "relaxed_in": "r²SCAN", "starting_structure": "a calculated one from the Alexandria database"}, "values": {"mean_charges_e": {"Y": 1.47, "Sc": 1.42, "Ga": -0.48}, "charges_of_unlike_sites_e": {"Ga1": -0.44, "Ga2": -0.47, "Ga3": -0.51, "Ga4": -0.49}, "mean_basin_volumes_Å3": {"Y": 15.1, "Sc": 11.5, "Ga": 20.0}}, "ground_state": {"method": "r²SCAN", "program": "our DFT code", "energy_above_hull_meV_per_atom": 39, "magnetic_order": "none"}, "run_times": {"this_property": ["Our DFT code, r²SCAN single point with Bader charges (12 atoms, 392 k-points): 30 s on 4 vCPUs (AMD EPYC)."]}}